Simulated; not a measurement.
{"formula": "ScNiPtZn", "space_group": "I-4m2", "property": "Bader charges", "method": {"name": "r²SCAN, with Bader's analysis of the density", "program": "our DFT code", "known_error": "In our tests on over 100 crystals, our DFT code's and VASP's mean charges of an element differed by 0.01 e in the median, and by about 0.3 e at most, in perchlorates, where our DFT code's match a calculation with all the electrons."}, "notes": ["A Bader charge is not an oxidation state: in a salt it's usually smaller, and in an alloy it also counts how the atoms share the space.", "Our own script averages the atoms' charges, and gives any maximum of the density on a bond between two like atoms of a non-metal or metalloid to those atoms.", "Electrons between the atoms, as in an electride, count as an atom's unless the density has a maximum there.", "The values leave out spin–orbit coupling."], "values": {"mean_charges_e": {"Sc": 1.6, "Ni": -0.34, "Pt": -1.42, "Zn": 0.16}, "mean_basin_volumes_Å3": {"Sc": 9.6, "Ni": 14.1, "Pt": 22.0, "Zn": 12.8}}, "structure": {"cell": {"a": 4.012, "c": 7.256}, "sites": [["Sc", "2a", 0, 0, 0], ["Ni", "2c", 0, 0.5, 0.25], ["Pt", "2d", 0, 0.5, 0.75], ["Zn", "2b", 0, 0, 0.5]], "relaxed_in": "r²SCAN", "starting_structure": "a calculated one from the Alexandria database"}, "ground_state": {"method": "r²SCAN", "program": "our DFT code", "energy_above_hull_meV_per_atom": 52, "magnetic_order": "none"}, "run_times": {"this_property": ["Our DFT code, r²SCAN single point with Bader charges (4 atoms, 3,456 k-points): 36 s on 4 vCPUs (AMD EPYC)."]}}